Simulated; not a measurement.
{"formula": "Ti6CuAl3", "space_group": "P2_1/m", "property": "relaxed structure and formation energy", "method": {"name": "r²SCAN", "program": "dft", "known_error": "On alloys and other crystals with few anions or none in our tests, it missed measured formation enthalpies by 0.05 eV per atom and volumes by 1.5% on average. Its competing phases and elements may have used any of our builds. Put on one zero, their energies agreed within 0.13 meV per atom in nine of ten, but about one magnetic run in fifty ended in another state."}, "notes": ["A learned potential took the relaxation's first steps, and DFT finished it. No distortion of lower symmetry was looked for, except any that an order of spins or orbitals brings, so the crystal may be unstable against one.", "The hull is built from a list of measured and predicted phases of these elements, in the same method. Most of those were relaxed by a learned potential and then loosely by DFT, which in a few left the potential's cell as it was.", "In our tests the cohesive energies of 22 transition metals missed by 0.4 eV per atom on average, and a compound carries its elements' errors in proportion.", "The states at the Fermi level are averaged over about 0.1 eV.", "A label such as Ti1 counts that element's sites, in the structure's order.", "The formation energy is relative to ω-Ti (lower in r²SCAN than its usual form), fcc Cu and fcc Al.", "Our list of phases has no other structure of this formula, so none was compared.", "r²SCAN can give a metal moments that are too large, or that the real one lacks, and can choose the wrong order."], "values": {"formation_energy_eV_per_atom": -0.289, "energy_above_hull_meV_per_atom": 53, "cohesive_energy_eV_per_atom": 4.57, "band_gap_eV": 0.0, "states_at_fermi_level_per_eV_per_atom": 0.56, "unenhanced_sommerfeld_coefficient_mJ_per_K2_per_mol_of_atoms": 1.32, "density_g_per_cm3": 4.48, "volume_Å3_per_atom": 16.01, "magnetic_order": "antiferromagnetic", "kind_of_order_is_decided_in_this_method": true, "net_moment_μB_per_formula_unit": 0.0, "dimensions_of_bonding": 3, "is_polar": false, "nearest_neighbours_Å": {"Ti–Cu": 2.64, "Ti–Al": 2.76}, "neighbours": {"Ti1": "4 Al (1 at 2.76, 2 at 2.80 and 1 at 2.96 Å) and 8 Ti at 2.77 to 2.94 Å [anticuboctahedron]", "Ti2": "5 Al (3 at 2.79, 1 at 2.80 and 1 at 2.82 Å), 6 Ti at 2.84 to 3.00 Å and 1 Cu at 2.94 Å [anticuboctahedron]", "Ti3 and Ti4": "5 Ti at 2.71 to 3.00 Å, 3 Cu at 2.64 to 2.77 Å and 4 Al at 2.79 to 2.94 Å [anticuboctahedron]", "Ti5": "7 Al at 2.79 to 2.89 Å and 5 Ti at 2.83 to 2.93 Å [anticuboctahedron]", "Ti6": "1 Cu at 2.76 Å, 7 Ti at 2.77 to 2.89 Å and 4 Al (2 at 2.84, 1 at 2.85 and 1 at 2.93 Å) [anticuboctahedron]", "Cu": "8 Ti at 2.64 to 2.94 Å, 2 Cu at 2.76 Å and 2 Al at 2.86 and 2.90 Å [anticuboctahedron]", "Al1": "11 Ti at 2.76 to 2.93 Å and 1 Al at 2.89 Å [anticuboctahedron]", "Al2": "8 Ti at 2.79 to 2.85 Å, 3 Al (2 at 2.82 and 1 at 2.89 Å) and 1 Cu at 2.86 Å [anticuboctahedron]", "Al3": "9 Ti at 2.79 to 2.96 Å, 2 Al at 2.82 Å and 1 Cu at 2.90 Å [anticuboctahedron]"}, "lowest_mixture_of_other_formulas": [{"formula": "Ti3Al", "space_group": "P6_3/mmc", "share_of_atoms": 0.6, "formation_energy_eV_per_atom": -0.296, "structure_is_from": "the Materials Project"}, {"formula": "TiCuAl", "space_group": "Cmcm", "share_of_atoms": 0.3, "formation_energy_eV_per_atom": -0.401, "structure_is_from": "our own calculations"}, {"formula": "TiAl", "space_group": "P4/mmm", "share_of_atoms": 0.1, "formation_energy_eV_per_atom": -0.444, "structure_is_from": "the Materials Project"}], "energy_above_that_mixture_meV_per_atom": 53}, "structure": {"cell": {"a": 7.649, "b": 4.57, "c": 9.779, "beta": 110.47}, "sites": [["Ti", "2e", 0.0024, 0.25, 0.1543], ["Ti", "2e", 0.0051, 0.25, 0.6686], ["Ti", "2e", 0.2165, 0.25, 0.4615], ["Ti", "2e", 0.4129, 0.25, 0.2783], ["Ti", "2e", 0.6081, 0.25, 0.0682], ["Ti", "2e", 0.7959, 0.25, 0.8585], ["Cu", "2e", 0.5951, 0.25, 0.563], ["Al", "2e", 0.2049, 0.25, 0.9698], ["Al", "2e", 0.398, 0.25, 0.7637], ["Al", "2e", 0.8073, 0.25, 0.3683]], "relaxed_in": "r²SCAN", "before_relaxation": {"source": "a calculated one from the Alexandria database", "space_group": "P2_1/m", "cell": {"a": 7.627, "b": 4.593, "c": 9.799, "beta": 110.35}, "sites": [["Ti", "2e", 0.0051, 0.25, 0.1592], ["Ti", "2e", 0.0075, 0.25, 0.6702], ["Ti", "2e", 0.2163, 0.25, 0.4638], ["Ti", "2e", 0.4124, 0.25, 0.2762], ["Ti", "2e", 0.6114, 0.25, 0.0704], ["Ti", "2e", 0.7981, 0.25, 0.8606], ["Cu", "2e", 0.595, 0.25, 0.5629], ["Al", "2e", 0.2048, 0.25, 0.9704], ["Al", "2e", 0.4005, 0.25, 0.7653], ["Al", "2e", 0.8084, 0.25, 0.3695]]}}, "run_times": {"relaxation_and_ground_state": ["The learned potential PET-MAD, first guess at the structure, which DFT may not use (20 atoms): 12 s on 4 vCPUs (AMD EPYC).", "r²SCAN single point (20 atoms, 36 k-points, spin-polarised): 12 min on 4 vCPUs (Intel Xeon).", "r²SCAN relaxation, 3 runs (spin-polarised): from 76 s to 88 s (both of those: 20 atoms, 120 k-points, 6 steps) on 16 vCPUs, summing to 4.2 min.", "r²SCAN single point, 65 runs: from 16 s (20 atoms, 144 k-points, light settings) to 3.6 min (40 atoms, 72 k-points, spin-polarised, light settings) on 16 vCPUs (Intel Xeon), summing to 84 min.", "r²SCAN single point with band energies (40 atoms, 144 k-points, bands at 140 k-points, spin-polarised): 3.6 min on 16 vCPUs (Intel Xeon).", "Together these used 25 vCPU-hours."]}}